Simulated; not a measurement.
{"formula": "Mg3Se2S", "space_group": "Cc", "property": "shifts of the vibrations at Γ with pressure", "method": {"name": "harmonic modes at Γ, from force constants by displacements in r²SCAN+rVV10, in cells with 2% less and more volume, with the shape and atoms relaxed", "program": "The DFT code, with our own scripts for the modes and their slopes", "known_error": "In our tests on 14 insulators without moments, half of 62 measured slopes, all under 10 cm⁻¹ per GPa, were met within 0.4, and nine in ten within 1.1."}, "notes": ["A Grüneisen parameter is −d ln ν/d ln V, and a slope is that times the frequency over the bulk modulus, both at zero pressure and 0 K.", "In our tests, two codes' Grüneisen parameters differed by up to 0.15 for lines above 170 cm⁻¹, and mostly by up to 0.4 for those from 90 to 150, and none under 90 was compared. For a line near 90 cm⁻¹ that pressure softens fast, they were −5.9 and −4.4.", "Polar modes are taken at their transverse frequencies.", "The cell's angles change too, so the axes' changes needn't add up to the volume's.", "The remaining notes are on the crystal's structure and ground state.", "The gap in r²SCAN+rVV10 is typically 20 to 30% too narrow, by our tests."], "structure": {"cell": {"a": 7.143, "b": 12.379, "c": 7.138, "beta": 109.4}, "sites": [["Mg", "4a", 0, 0.0774, 0], ["Mg", "4a", 0.0032, 0.2436, 0.5133], ["Mg", "4a", 0.0176, 0.4162, 0.0138], ["Se", "4a", 0.3811, 0.0839, 0.1337], ["Se", "4a", 0.3824, 0.2525, 0.6336], ["S", "4a", 0.3818, 0.4186, 0.1342]], "relaxed_in": "r²SCAN+rVV10", "starting_structure": "a calculated one from the Alexandria database"}, "values": {"highest_mode_slope_cm-1_per_GPa": 10.3, "highest_mode_gruneisen_parameter": 1.65, "least_gruneisen_parameter_of_modes_from_50_cm-1": -1.8, "modes": [{"frequency_cm-1": 62, "symmetry": "A″", "allowed_in": "Raman and infrared", "gruneisen_parameter": -1.8, "slope_cm-1_per_GPa": -2.1, "kinetic_energy_and_motion": "Se 68%, Mg 26%"}, {"frequency_cm-1": 63, "symmetry": "A′", "allowed_in": "Raman and infrared", "gruneisen_parameter": -1.8, "slope_cm-1_per_GPa": -2.1, "kinetic_energy_and_motion": "Se 65%, Mg 26%"}, {"frequency_cm-1": 79, "symmetry": "A′", "allowed_in": "Raman and infrared", "gruneisen_parameter": -1.4, "slope_cm-1_per_GPa": -2.1, "kinetic_energy_and_motion": "Se 72%, Mg 25%"}, {"frequency_cm-1": 86, "symmetry": "A″", "allowed_in": "Raman and infrared", "gruneisen_parameter": -1.2, "slope_cm-1_per_GPa": -1.9, "kinetic_energy_and_motion": "Se 65%, Mg 27%"}, {"frequency_cm-1": 96, "symmetry": "A″", "allowed_in": "Raman and infrared", "gruneisen_parameter": -1.0, "slope_cm-1_per_GPa": -1.8, "kinetic_energy_and_motion": "Se 57%, Mg 29%"}, {"frequency_cm-1": 101, "symmetry": "A′", "allowed_in": "Raman and infrared", "gruneisen_parameter": -0.9, "slope_cm-1_per_GPa": -1.6, "kinetic_energy_and_motion": "Se 50%, Mg 32%, S 18%"}, {"frequency_cm-1": 121, "symmetry": "A′", "allowed_in": "Raman and infrared", "gruneisen_parameter": -0.2, "slope_cm-1_per_GPa": -0.5, "kinetic_energy_and_motion": "Se 69%, Mg 23%"}, {"frequency_cm-1": 124, "symmetry": "A″", "allowed_in": "Raman and infrared", "gruneisen_parameter": -0.4, "slope_cm-1_per_GPa": -0.9, "kinetic_energy_and_motion": "Se 65%, Mg 26%"}, {"frequency_cm-1": 132, "symmetry": "A″", "allowed_in": "Raman and infrared", "gruneisen_parameter": -0.4, "slope_cm-1_per_GPa": -0.9, "kinetic_energy_and_motion": "Se 62%, Mg 27%"}, {"frequency_cm-1": 139, "symmetry": "A′", "allowed_in": "Raman and infrared", "gruneisen_parameter": -0.3, "slope_cm-1_per_GPa": -0.9, "kinetic_energy_and_motion": "Se 40%, Mg 34%, S 26%"}, {"frequency_cm-1": 183, "symmetry": "A″", "allowed_in": "Raman and infrared", "gruneisen_parameter": 0.88, "slope_cm-1_per_GPa": 3.0, "kinetic_energy_and_motion": "Se 62%, S 23%"}, {"frequency_cm-1": 191, "symmetry": "A″", "allowed_in": "Raman and infrared", "gruneisen_parameter": 0.91, "slope_cm-1_per_GPa": 3.2, "kinetic_energy_and_motion": "Se 50%, S 31%, Mg 19%"}, {"frequency_cm-1": 197, "symmetry": "A′", "allowed_in": "Raman and infrared", "gruneisen_parameter": 0.82, "slope_cm-1_per_GPa": 3.0, "kinetic_energy_and_motion": "Se 45%, S 34%, Mg 21%"}, {"frequency_cm-1": 203, "symmetry": "A′", "allowed_in": "Raman and infrared", "gruneisen_parameter": 0.95, "slope_cm-1_per_GPa": 3.5, "kinetic_energy_and_motion": "Se 41%, S 38%, Mg 21%"}, {"frequency_cm-1": 221, "symmetry": "A″", "allowed_in": "Raman and infrared", "gruneisen_parameter": 0.95, "slope_cm-1_per_GPa": 3.9, "kinetic_energy_and_motion": "S 41%, Se 32%, Mg 28%"}, {"frequency_cm-1": 271, "symmetry": "A″", "allowed_in": "Raman and infrared", "gruneisen_parameter": 1.72, "slope_cm-1_per_GPa": 8.6, "kinetic_energy_and_motion": "Mg 77%, Se 22%; stretches Mg–Se"}, {"frequency_cm-1": 271, "symmetry": "A′", "allowed_in": "Raman and infrared", "gruneisen_parameter": 1.74, "slope_cm-1_per_GPa": 8.7, "kinetic_energy_and_motion": "Mg 76%, Se 24%; stretches Mg–Se"}, {"frequency_cm-1": 276, "symmetry": "A″", "allowed_in": "Raman and infrared", "gruneisen_parameter": 1.7, "slope_cm-1_per_GPa": 8.7, "kinetic_energy_and_motion": "Mg 78%, Se 21%; stretches Mg–Se"}, {"frequency_cm-1": 277, "symmetry": "A′", "allowed_in": "Raman and infrared", "gruneisen_parameter": 1.61, "slope_cm-1_per_GPa": 8.2, "kinetic_energy_and_motion": "Mg 77%, Se 23%; stretches Mg–Se"}, {"frequency_cm-1": 278, "symmetry": "A′", "allowed_in": "Raman and infrared", "gruneisen_parameter": 1.55, "slope_cm-1_per_GPa": 8.0, "kinetic_energy_and_motion": "Mg 80%, Se 20%; stretches Mg–Se"}, {"frequency_cm-1": 280, "symmetry": "A′", "allowed_in": "Raman and infrared", "gruneisen_parameter": 1.66, "slope_cm-1_per_GPa": 8.6, "kinetic_energy_and_motion": "Mg 80%, Se 20%; stretches Mg–Se"}, {"frequency_cm-1": 281, "symmetry": "A″", "allowed_in": "Raman and infrared", "gruneisen_parameter": 1.62, "slope_cm-1_per_GPa": 8.4, "kinetic_energy_and_motion": "Mg 78%, Se 21%; stretches Mg–Se"}, {"frequency_cm-1": 292, "symmetry": "A′", "allowed_in": "Raman and infrared", "gruneisen_parameter": 1.25, "slope_cm-1_per_GPa": 6.7, "kinetic_energy_and_motion": "Mg 90%; stretches Mg–Se"}, {"frequency_cm-1": 295, "symmetry": "A″", "allowed_in": "Raman and infrared", "gruneisen_parameter": 1.19, "slope_cm-1_per_GPa": 6.5, "kinetic_energy_and_motion": "Mg 94%; stretches Mg–Se"}, {"frequency_cm-1": 301, "symmetry": "A′", "allowed_in": "Raman and infrared", "gruneisen_parameter": 1.31, "slope_cm-1_per_GPa": 7.3, "kinetic_energy_and_motion": "Mg 90%; stretches Mg–Se"}, {"frequency_cm-1": 301, "symmetry": "A″", "allowed_in": "Raman and infrared", "gruneisen_parameter": 1.28, "slope_cm-1_per_GPa": 7.1, "kinetic_energy_and_motion": "Mg 83%; stretches Mg–Se"}, {"frequency_cm-1": 315, "symmetry": "A″", "allowed_in": "Raman and infrared", "gruneisen_parameter": 1.47, "slope_cm-1_per_GPa": 8.6, "kinetic_energy_and_motion": "Mg 77%, S 21%; stretches Mg–S"}, {"frequency_cm-1": 322, "symmetry": "A″", "allowed_in": "Raman and infrared", "gruneisen_parameter": 1.5, "slope_cm-1_per_GPa": 8.9, "kinetic_energy_and_motion": "Mg 77%, S 22%; stretches Mg–S and Mg–Se"}, {"frequency_cm-1": 326, "symmetry": "A′", "allowed_in": "Raman and infrared", "gruneisen_parameter": 1.67, "slope_cm-1_per_GPa": 10.1, "kinetic_energy_and_motion": "Mg 59%, S 40%; stretches Mg–S"}, {"frequency_cm-1": 328, "symmetry": "A″", "allowed_in": "Raman and infrared", "gruneisen_parameter": 1.8, "slope_cm-1_per_GPa": 10.9, "kinetic_energy_and_motion": "Mg 53%, S 46%; stretches Mg–S"}, {"frequency_cm-1": 330, "symmetry": "A′", "allowed_in": "Raman and infrared", "gruneisen_parameter": 1.75, "slope_cm-1_per_GPa": 10.7, "kinetic_energy_and_motion": "Mg 55%, S 44%; stretches Mg–S"}, {"frequency_cm-1": 335, "symmetry": "A′", "allowed_in": "Raman and infrared", "gruneisen_parameter": 1.78, "slope_cm-1_per_GPa": 11.0, "kinetic_energy_and_motion": "Mg 55%, S 45%; stretches Mg–S"}, {"frequency_cm-1": 336, "symmetry": "A″", "allowed_in": "Raman and infrared", "gruneisen_parameter": 1.65, "slope_cm-1_per_GPa": 10.3, "kinetic_energy_and_motion": "Mg 59%, S 40%; stretches Mg–S"}], "bulk_modulus_GPa": 54, "percent_change_of_axes_for_1_percent_of_volume": {"a": 0.33, "b": 0.34, "c": 0.33}}, "ground_state": {"method": "r²SCAN+rVV10", "program": "dft", "energy_above_hull_meV_per_atom": 39, "magnetic_order": "none"}, "notes_on_the_results": {"notes": ["A separate calculation of its harmonic spectrum, by frozen waves, found no imaginary mode at its own wavevectors."]}, "run_times": {"this_property": ["r²SCAN+rVV10 relaxation in a fixed cell, 7 runs (12 atoms, 135 k-points): from 15 s (1 step) to 46 s (4 steps) on 16 vCPUs, summing to 3.0 min.", "r²SCAN+rVV10 finite-difference Γ-point phonons with their ground state, 3 runs (12 atoms, 36 k-points): 1.9 to 2.0 min each on 16 vCPUs (AMD EPYC), summing to 5.9 min.", "Together these used 2.4 vCPU-hours."]}}